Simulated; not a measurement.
{"formula": "SnSe", "space_group": "P2_1/m", "property": "electronic permittivity and Born charges", "method": {"name": "HSE06 perturbation theory, with the ions held, on the structure from r²SCAN+rVV10", "program": "dft", "known_error": "In our tests of HSE06 on 19 crystals without moments, the electronic permittivity was typically 2% from the measured one, and at worst 35% too low."}, "notes": ["The indices and the reflectance, at normal incidence, hold well below the gap and above the vibrations, and the polarisability is by Clausius and Mossotti's relation. A single permittivity is a mean over directions, and the single index and the reflectance follow from the mean electronic permittivity. The principal indices are listed lowest first, and the birefringence is their spread.", "Tensors have x along a and y in the plane of a and b, and a Born tensor is that of the atom at its site's listed position, with a row for each direction of the field.", "The structure's stability wasn't tested in HSE06.", "The values leave out spin–orbit coupling."], "caution": "Some of these results are doubtful; see the notes after them.", "values": {"electronic_permittivity": 16.5, "refractive_index": 4.06, "principal_refractive_indices": [3.815, 4.036, 4.327], "birefringence": 0.512, "reflectance_below_the_gap": 0.366, "electronic_polarisability_Å3_per_formula_unit": 10.7, "electronic_permittivity_tensor": [[16.1, 0, 0.5], [0, 18.7, 0], [0.5, 0, 14.7]], "born_charges_e": [{"site": "Sn", "mean": 4.06, "tensor": [[3.79, 0, 0.1], [0, 4.68, 0], [0.18, 0, 3.71]]}, {"site": "Se", "mean": -4.06, "tensor": [[-3.79, 0, -0.1], [0, -4.68, 0], [-0.18, 0, -3.71]]}]}, "measured": ["Measured on SnSe (Pnma): electronic permittivity 18 (single crystal, along b, 295 K, far-infrared reflectance).", "Measured on SnSe (Pnma): electronic permittivity 16 (single crystal, along c, 295 K, far-infrared reflectance).", "Measured on SnSe (Pnma): refractive index 3.595 (long-wavelength limit, n infinity).", "Measured on SnSe (Pnma): refractive index 3.8 (at 589 nm)."], "structure": {"cell": {"a": 4.412, "b": 4.167, "c": 6.159, "beta": 108.83}, "sites": [["Sn", "2e", 0.208, 0.25, 0.2369], ["Se", "2e", 0.3439, 0.25, 0.7058]], "relaxed_in": "r²SCAN+rVV10", "starting_structure": "a calculated one from the Alexandria database"}, "ground_state": {"method": "r²SCAN+rVV10", "program": "dft", "energy_above_hull_meV_per_atom": 16, "magnetic_order": "none"}, "notes_on_the_results": {"notes": ["Where the gap without exact exchange is narrow or closed, as it is here, HSE06's electronic permittivity can be far off.", "The remaining notes are on the crystal's structure and ground state.", "The crystal lies 16 meV per atom above another structure of this formula, one from the Materials Project in space group Pnma.", "In r²SCAN+rVV10, a gap as narrow as this crystal's is often half the real one, or less."]}, "run_times": {"this_property": ["HSE06 single point (4 atoms, 72 k-points): 9 s on 16 vCPUs (Intel Xeon).", "HSE06 DFPT permittivity and Born charges with their ground state (4 atoms, 72 k-points, 1,960-point non-uniform k-mesh for the field's response in a reduced basis, 18-point k-mesh for the exact exchange in that response): 18 min on 32 vCPUs (Intel Xeon).", "Together these used 9.7 vCPU-hours."]}}